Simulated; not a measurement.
{"formula": "Ca2In2Bi3", "space_group": "C2/m", "property": "relaxed structure and formation energy", "method": {"name": "r²SCAN+rVV10", "program": "our DFT code"}, "notes": ["DFT took every step of the relaxation. No distortion of lower symmetry was looked for, except any that an order of spins or orbitals brings, so the crystal may be unstable against one.", "The values with spin–orbit coupling rest on a further run, with no atom moved. All the others leave it out. In our tests on six compounds, our DFT code and VASP differed by 0.01 eV per atom on average in the coupling's effect on the formation energy.", "The hull is built from a list of measured and predicted phases of these elements, in the same method. Most of those were relaxed by a learned potential and then loosely by DFT, which in a few left the potential's cell as it was.", "Without spin–orbit coupling, which lowers free atoms of Tl, Pb, Bi and Po, the cohesive energy is too high.", "The states at the Fermi level are averaged over about 0.1 eV.", "A label such as Bi1 counts that element's sites, in the structure's order.", "The formation energy is relative to fcc Ca, fcc In and rhombohedral Bi.", "Our list of phases has no other structure of this formula, so none was compared."], "structure": {"cell": {"a": 8.77, "b": 4.827, "c": 11.27, "beta": 105.34}, "sites": [["Ca", "4i", 0.3764, 0, 0.136], ["In", "4i", 0.126, 0, 0.4044], ["Bi", "2a", 0, 0, 0], ["Bi", "4i", 0.2305, 0, 0.6864]], "relaxed_in": "r²SCAN+rVV10", "before_relaxation": {"source": "a calculated one from the Alexandria database", "space_group": "C2/m", "cell": {"a": 8.506, "b": 5.162, "c": 11.174, "beta": 103.87}, "sites": [["Ca", "4i", 0.3802, 0, 0.1355], ["In", "4i", 0.1445, 0, 0.4033], ["Bi", "2a", 0, 0, 0], ["Bi", "4i", 0.2267, 0, 0.6925]]}}, "values": {"formation_energy_eV_per_atom": -0.503, "energy_above_hull_meV_per_atom": 84, "cohesive_energy_eV_per_atom": 2.98, "band_gap_eV": 0.0, "states_at_fermi_level_per_eV_per_atom": 0.22, "unenhanced_sommerfeld_coefficient_mJ_per_K2_per_mol_of_atoms": 0.52, "density_g_per_cm3": 6.76, "volume_Å3_per_atom": 32.86, "magnetic_order": "none", "formation_energy_with_spin_orbit_eV_per_atom": -0.492, "band_gap_with_spin_orbit_eV": 0.0, "states_at_fermi_level_with_spin_orbit_per_eV_per_atom": 0.3, "dimensions_of_bonding": 3, "is_polar": false, "nearest_neighbours_Å": {"In–Bi": 3.02, "Ca–Bi": 3.2}, "neighbours": {"Ca": "6 Bi at 3.20 to 3.50 Å [octahedron, angles 82 to 102°]", "In": "4 Bi (3 at 3.02 and 1 at 3.07 Å) and 3 In (1 at 3.47 and 2 at 3.57 Å)", "Bi1": "6 Ca (4 at 3.20 and 2 at 3.25 Å) [octahedron, angles 78 to 102°]", "Bi2": "4 In (3 at 3.02 and 1 at 3.07 Å) and 3 Ca (2 at 3.42 and 1 at 3.50 Å)"}, "lowest_mixture_of_other_formulas": [{"formula": "Ca5In2Bi6", "space_group": "Pbam", "share_of_atoms": 0.743, "formation_energy_eV_per_atom": -0.781, "structure_is_by_analogy": true}, {"formula": "InBi", "space_group": "F-43m", "share_of_atoms": 0.171, "formation_energy_eV_per_atom": -0.04, "structure_is_from": "the Materials Project"}, {"formula": "In", "share_of_atoms": 0.086}], "energy_above_that_mixture_meV_per_atom": 84}, "notes_on_the_results": {"notes": ["The InBi in the mixture lies 13 meV per atom below a measured form, which is in space group P4/nmm (COD 9008957).", "No moments survive from a start with parallel spins."], "on_the_method": {"known_error": "On compounds with a large volume per atom in our tests, it missed measured formation enthalpies by 0.06 eV per atom and volumes by 1.7% on average. Its competing phases and elements may have used any of our builds. Put on one zero, their energies agreed within 0.13 meV per atom in nine of ten, but about one magnetic run in fifty ended in another state."}}, "run_times": {"relaxation_and_ground_state": ["The learned potential PET-MAD, first guess at the structure, which DFT may not use (7 atoms): 17 s on 4 vCPUs (Intel Xeon).", "Our DFT code, r²SCAN+rVV10 single point, 4 runs (7 atoms): from 10 s (147 k-points, light settings) to 15 s (42 k-points, spin-polarised) on 4 vCPUs (Intel Xeon), summing to 49 s.", "Our DFT code, r²SCAN+rVV10 single point, 3 runs (7 atoms): from 5 s (147 k-points, spin-polarised, light settings) to 10 s (400 k-points) on 16 vCPUs (AMD EPYC), summing to 21 s.", "Our DFT code, r²SCAN+rVV10 relaxation, 5 runs (7 atoms): from 14 s (192 k-points, 6 steps) to 25 s (72 k-points, 5 steps) on 16 vCPUs, summing to 84 s.", "Our DFT code, r²SCAN+rVV10 single point with band energies (7 atoms, 192 k-points, bands at 287 k-points): 19 s on 16 vCPUs (AMD EPYC).", "Our DFT code, r²SCAN+rVV10 single point with density of states (7 atoms, 100 k-points, 800-point k-mesh for the density of states): 12 s on 16 vCPUs (AMD EPYC).", "Our DFT code, r²SCAN+rVV10+SOC single point with density of states (7 atoms, 100 k-points, 800-point k-mesh for the density of states): 21 s on 16 vCPUs (AMD EPYC).", "Together these used 46 vCPU-minutes."]}}